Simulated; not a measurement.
{"formula": "Sc6Co2Ru", "space_group": "Immm", "property": "plasma frequency and Fermi velocity", "method": {"name": "r²SCAN", "program": "The DFT code and BoltzTraP2 26.3.1", "known_error": "In our tests on 28 metals, its plasma frequencies missed the measured ones by 13% in the median and were mostly too high, most of all in the magnets Fe and FeSn, at 1.7 and 2.6 times the measured."}, "notes": ["BoltzTraP2 interpolated the bands from 1879 irreducible k-points. The sums over the Fermi surface are at 300 K, without spin–orbit coupling. The plasma frequency is Drude's, unscreened. All electrons are taken to have one mean free path λ, which isn't calculated. Correlations that make electrons heavier are left out.", "These are the figures of the magnetic order that is given, and can change much with that order.", "The remaining notes are on the crystal's structure and ground state.", "r²SCAN puts the magnetic metals Cr, Fe and Co too low in energy beside many of their compounds, so one that has been made can seem unstable, most of all where that element is among its competing phases.", "r²SCAN can give a metal moments that are too large, or that the real one lacks, and can choose the wrong order."], "caution": "The crystal's structure or ground state is in some doubt; see the notes after the results.", "structure": {"cell": {"a": 8.7, "b": 8.828, "c": 8.796}, "sites": [["Sc", "8l", 0, 0.1948, 0.1712], ["Sc", "8m", 0.3101, 0, 0.2647], ["Sc", "8n", 0.3231, 0.2552, 0], ["Co", "4e", 0.1542, 0, 0], ["Co", "4i", 0, 0, 0.3798], ["Ru", "2b", 0, 0.5, 0.5], ["Ru", "2d", 0.5, 0, 0.5]], "relaxed_in": "r²SCAN", "starting_structure": "a calculated one from the Alexandria database"}, "values": {"plasma_frequency_eV": 1.28, "rms_fermi_velocity_1e5_m_per_s": 1.55, "resistivity_times_mean_free_path_1e-16_ohm_m2": 52.6, "lowest_plasma_frequency_eV": 1.08, "highest_plasma_frequency_eV": 1.46, "resistivity_times_mean_free_path_along_best_axis_1e-16_ohm_m2": 43.2, "resistivity_times_mean_free_path_along_worst_axis_1e-16_ohm_m2": 67.6, "spin_polarisation_of_current_percent": 12}, "ground_state": {"method": "r²SCAN", "program": "dft", "energy_above_hull_meV_per_atom": 56, "magnetic_order": "ferrimagnetic", "kind_of_order_is_decided_in_this_method": false}, "notes_on_the_results": {"notes": ["The plasma frequency is 1.46 eV along c, 1.28 along b and 1.08 along a, with a root mean square of 1.28.", "The resistivity times λ is 43.2 × 10⁻¹⁶ Ω m² along c, 52.4 along b and 67.6 along a, with a harmonic mean of 52.6.", "The mean plasma frequency is 0.96 eV for the majority spin and 0.85 eV for the minority spin, which add in squares. In these sums the two spins have 0.21 and 0.28 states per eV and atom, with root-mean-square velocities of 1.76 and 1.37 × 10⁵ m/s. With one relaxation time, the current's spin polarisation is 12%, in favour of the majority spin.", "The remaining notes are on the crystal's structure and ground state.", "The magnetic order is undecided, since the lowest states are too close to rank with confidence."]}, "run_times": {"this_property": ["r²SCAN single point with band energies, 14 runs (18 atoms, 256 k-points, spin-polarised): from 56 s (bands at 46 k-points) to 4.3 min (bands at 365 k-points) on 16 vCPUs, summing to 27 min.", "BoltzTraP2, band interpolation and Boltzmann transport, 5 runs (18 atoms, 21 bands): from 5 s (46 irreducible k-points) to 27 s (1,879 irreducible k-points) on 4 vCPUs (AMD EPYC), summing to 54 s.", "Together these used 7.3 vCPU-hours."]}}